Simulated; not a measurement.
{"formula": "ScTi2N3", "space_group": "Immm", "property": "dilute substitutional solute", "of": {"solute": "Al"}, "method": {"name": "r²SCAN supercell, relaxed in a fixed cell and corrected for its strain", "program": "dft", "known_error": "In pure non-magnetic metals, plain r²SCAN missed 22 measured heats of solution by 0.13 eV on average and up to 0.5, 32 changes of volume by 0.6 Å³ and up to 3.8, with transition metals' the worst, and 18 bindings with a vacancy by 0.07 eV and up to 0.2, and all three heats at saturation were 0.3 to 0.7 eV too high; no compound was checked."}, "notes": ["One atom of Al took the place of one of Sc or Ti or N in a supercell of 96 atoms that repeats every 10.6 Å, and the atoms were relaxed in the fixed cell. Each of four unlike sites was calculated.", "An element's sites are numbered in the order in which the structure lists them."], "structure": {"cell": {"a": 3.044, "b": 4.321, "c": 9.139}, "sites": [["Sc", "2a", 0, 0, 0], ["Ti", "4i", 0, 0, 0.3344], ["N", "2d", 0.5, 0, 0.5], ["N", "4j", 0.5, 0, 0.1728]], "relaxed_in": "r²SCAN", "starting_structure": "a calculated one from the Alexandria database"}, "values": {"replaces": "Sc", "heat_of_solution_from_its_element_eV": -1.2, "chemical_potential_of_the_replaced_atom_for_that_heat_from_its_element_eV": -3.35, "heat_of_solution_at_saturation_eV": 1.03, "change_of_volume_Å3_per_solute_atom": -5.1}, "ground_state": {"method": "r²SCAN", "program": "dft", "energy_above_hull_meV_per_atom": 18, "magnetic_order": "none"}, "notes_on_the_results": {"notes": ["Its heat of solution on Sc is −1.20 eV, counted from fcc Al (space group Fm-3m), so dissolving it gives off heat. That is for the growth of the host that favours the solute most, with a chemical potential, counted from the element at 0 K, of −3.35 eV for Sc, in equilibrium with N₂ gas at 1000 K and 1 bar, solid TiN from the Materials Project and solid ScTiN₂ from Alexandria. The heat would be −1.19 eV on Ti, 6.30 eV on N1 and 6.38 eV on N2, in the growth that favours each. So those differences needn't be site preferences. The Al prefers the site of Sc to that of Ti by 0.01 eV where the host is grown poorest in Sc or Ti or N. At saturation the heat on Sc is 1.03 eV, with chemical potentials, counted from the elements at 0 K, of −0.42 eV for Al and −1.53 eV for Sc, in equilibrium with solid TiN from the Materials Project, solid ScTiN₂ from Alexandria and solid AlN from the Materials Project. That heat depends on how stable solid ScTiN₂ really is, for which only a predicted structure was used. The higher the heat at saturation, the less dissolves.", "With the Al on Sc, relaxing moves the nearest atoms: 6 N by 0.11 Å inwards. The Al stays on the site, and as nearest neighbours has 6 N at 2.04 to 2.09 Å. By the cell's stress and the host's bulk modulus, each atom of Al would shrink the crystal by 5.1 Å³, or 51% of a mean atom's volume. For the fixed cell's strain, 0.01 eV has been taken off its energy there. This state has no moments, and no run started with one on the solute.", "On Ti the Al would change the volume by −1.6 Å³, and has 6 N at 2.05 to 2.11 Å. On N1 it would change the volume by +14.2 Å³, and has 4 Ti at 2.33 Å and 2 Sc at 2.35 Å. On N2 it would change the volume by +14.0 Å³, and has 4 Ti at 2.31 to 2.34 Å and 2 Sc at 2.39 Å.", "No site between the atoms was calculated. Each cell was relaxed again after the Al had been pushed 0.3 Å off its place, so that no symmetry could hold it. That gained no more than 0.02 eV. A lower form may still have been missed. Zero-point motion and the entropy of vibrations are left out."]}, "run_times": {"this_property": ["Choice of a supercell: 3 s on 16 vCPUs (AMD EPYC).", "r²SCAN single point (6 atoms, 3,072 k-points): 61 s on 4 vCPUs (Intel Xeon 6975P-C).", "r²SCAN single point, 10 runs: from 16 s (6 atoms, 3,072 k-points) to 7.3 min (96 atoms, 192 k-points) on 16 vCPUs, summing to 24 min.", "r²SCAN relaxation in a fixed cell, 12 runs (96 atoms, 3×3×3 k-mesh): from 19 s (4 steps) to 2.9 min (5 steps) on 16 vCPUs, summing to 17 min.", "Together these used 11 vCPU-hours.", "Its runs, timed or not, include those on the perfect crystal, but not any shared ones behind its elements' energies and its competing phases."]}}